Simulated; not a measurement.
{"formula": "YSc2CuAl3Ge2", "space_group": "Amm2", "property": "orbital make-up of the electronic states", "method": {"name": "r²SCAN, with Löwdin's projections of the states", "program": "our DFT code", "known_error": "In our tests on 61 crystals, our DFT code and VASP agreed within 0.05 eV on a centre and 1 point on a share nine times in ten, but another choice of orbitals often changes a share by 10 to 60% of itself, and typically moves a centre by 0.1 eV, or by 0.3 for an early metal's d and 0.7 for a metal's p."}, "notes": ["Our DFT code projects the states on free atoms' orbitals, made orthogonal by Löwdin's method, and our own script averages over energy, so counts and shares are approximate.", "A shell's centre is the mean energy of the middle 80% of its filled states, over all its element's atoms, and its marks are the means around their 10% and 90% points. Its count includes its share of the bonds, so a formally empty shell has one too.", "Densities of states are of both spins, and are converged to about 5%, except beside narrow peaks and in dips. Those at the Fermi level are averaged over about 0.1 eV, so beside a steep edge they take in its tail.", "The rest of the states lies in shells that aren't named, such as most elements' outer s, or in no orbital, as between the atoms. Most metals' empty p shells aren't projected on, so their neighbours' counts and shares take in part of that weight.", "The d shells of Y and Sc are wide enough to take in part of the neighbours' states, so their weight in the filled states and at the Fermi level can be too high."], "structure": {"cell": {"a": 4.033, "b": 11.861, "c": 6.768}, "sites": [["Y", "2a", 0, 0, 0], ["Sc", "4d", 0, 0.202, 0.3952], ["Cu", "2a", 0, 0, 0.5803], ["Al", "2b", 0.5, 0, 0.3588], ["Al", "4e", 0.5, 0.1176, 0.7089], ["Ge", "4e", 0.5, 0.1722, 0.0969]], "relaxed_in": "r²SCAN", "starting_structure": "a calculated one from the Open Quantum Materials Database"}, "values": {"filled_shells": {"Y 4d": {"electrons_per_atom": 2.3, "centre_eV": -2.7, "lower_mark_eV": -7.3, "upper_mark_eV": -0.4}, "Sc 3d": {"electrons_per_atom": 1.9, "centre_eV": -2.11, "lower_mark_eV": -6.0, "upper_mark_eV": -0.3}, "Cu 3d": {"electrons_per_atom": 9.7, "centre_eV": -4.09, "lower_mark_eV": -4.7, "upper_mark_eV": -3.3}, "Al 3p": {"electrons_per_atom": 2.3, "centre_eV": -3.69, "lower_mark_eV": -8.5, "upper_mark_eV": -0.9}, "Ge 4s": {"electrons_per_atom": 1.3, "centre_eV": -9.21, "lower_mark_eV": -10.5, "upper_mark_eV": -4.7}, "Ge 4p": {"electrons_per_atom": 3.1, "centre_eV": -3.2, "lower_mark_eV": -6.0, "upper_mark_eV": -1.3}}, "states_at_the_fermi_level_per_eV_per_atom": 0.41, "mean_states_per_eV_per_atom_in_ranges_from_the_fermi_level": {"−1.5 to 0 eV": 0.33, "−0.3 to 0 eV": 0.46, "0 to 0.3 eV": 0.41, "0 to 1.5 eV": 0.51}, "shares_at_the_fermi_level_percent": {"Sc 3d": 40, "Al 3p": 17, "Y 4d": 16, "Ge 4p": 12, "Cu 3d": 4, "Ge 4s": 1, "the rest": 10}, "states_at_the_fermi_level_per_eV_per_atom_of_its_element": {"Y 4d": 0.58, "Sc 3d": 0.74, "Cu 3d": 0.14, "Al 3p": 0.21, "Ge 4s": 0.021, "Ge 4p": 0.23}}, "ground_state": {"method": "r²SCAN", "program": "our DFT code", "energy_above_hull_meV_per_atom": 9, "magnetic_order": "none"}, "notes_on_the_results": {"notes": ["Energies are from the Fermi level, and states are counted down to −12 eV, or −17 for Y 4d, Sc 3d, Al 3p, Ge 4s and Ge 4p. A shell may have gaps between its marks, so its centre is a mean and needn't be a level. Weight in a distant band can pull a mark far out, and the centre too.", "Within 1.5 eV of the Fermi level the density of states, per eV and atom and averaged over about 0.1 eV, is highest (0.92) at +1.10 eV. Within 1.5 eV of the Fermi level it is lowest (0.14) at −0.95 eV."]}, "run_times": {"this_property": ["Our DFT code, r²SCAN single point with density of states (9 atoms, 324 k-points, 1,936-point k-mesh for the density of states): 31 s on 16 vCPUs (AMD EPYC)."]}}